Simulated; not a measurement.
{"formula": "Np2Ir3Zn", "space_group": "R-3m", "property": "magnetic ground state among collinear orders", "method": {"name": "r²SCAN", "program": "dft", "known_error": "On compounds of Ce, Yb and the actinides in our tests, it told rightly whether a magnet has a net moment or is an antiferromagnet in 29 of 41, and gave moments to 30 of 43 that have no magnetic order."}, "notes": ["The moments are spins alone, and a site's is that within a sphere whose radius is about 0.4 of its atom's shortest bond.", "The values with spin–orbit coupling rest on a further run, with no atom moved and the spins started along c. All the others leave it out. A small change in an actinide's spin doesn't show that the coupling matters little.", "The polarisation is averaged over about 0.1 eV.", "A partly filled 5f shell has several states in r²SCAN, and a calculation can end in one that is up to 0.1 eV per atom above the lowest, with another gap and another ranking of the magnetic orders. In our tests, r²SCAN's volumes for metals with moments on uranium, plutonium or americium ran from 6% too small to 15% too large.", "The moments on neptunium are the spins alone, without the orbital moment, which opposes the spin and is usually as large or larger. The real moments on neptunium, and their order, may be quite different, and in many such metals they vanish.", "The fillings of the 5f orbitals in these states weren't compared, so some of the difference between them may not be a coupling of the spins.", "DFT can miss strong correlation in the 5f bands of neptunium, so the real states at the Fermi level may be quite different.", "r²SCAN can give a metal moments that are too large, or that the real one lacks, and can choose the wrong order."], "caution": "Some of these results are doubtful; see the notes after them.", "values": {"magnetic_order": "ferromagnetic", "kind_of_order_is_decided_in_this_method": true, "net_moment_μB_per_formula_unit": 7.23, "magnetisation_T": 0.79, "site_moments_μB": {"Np": 3.54, "Ir": -0.25}, "spin_polarisation_at_fermi_level_percent": 44, "with_spin_orbit": {"sizes_of_spin_moments_μB": {"Np": 3.31, "Ir": 0.24}, "net_spin_moment_μB_per_formula_unit": 6.78}, "without_it_on_the_same_k_points": {"sizes_of_spin_moments_μB": {"Np": 3.53, "Ir": 0.25}, "net_spin_moment_μB_per_formula_unit": 7.19}, "list_of_orders": [{"order": "parallel spins", "energy_meV_per_magnetic_atom": 0}, {"order": "spins opposed in none of the Np–Np pairs at 3.07 Å and half at 3.34 Å", "energy_meV_per_magnetic_atom": 35}, {"order": "spins opposed in all of the Np–Np pairs at 3.07 Å and 1/3 at 3.34 Å", "energy_meV_per_magnetic_atom": 36}, {"order": "spins opposed in all of the Np–Np pairs at 3.07 Å and 2/3 at 3.34 Å", "energy_meV_per_magnetic_atom": 36}]}, "structure": {"cell": {"a": 5.533, "c": 12.143}, "sites": [["Np", "6c", 0, 0, 0.3736], ["Ir", "9d", 0.5, 0, 0.5], ["Zn", "3a", 0, 0, 0]], "relaxed_in": "r²SCAN", "starting_structure": "a calculated one from the Alexandria database"}, "ground_state": {"method": "r²SCAN", "program": "dft", "energy_above_hull_meV_per_atom": 0}, "notes_on_the_results": {"notes": ["By their coarse meshes of k-points, the list's energies can be several meV off.", "This is the lowest state found from ten collinear starts. The list's distances and energies, per Np, are from rougher runs with fewer k-points, on the structure relaxed from parallel spins. With the two compared states relaxed and with the full k-points, the best other state (spins opposed in all of the pairs at 3.07 Å and 1/3 at 3.34 Å) lies 32 meV per Np higher. The list leaves out further states, from +37 up."]}}